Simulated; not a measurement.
{"formula": "Y2CuAl", "space_group": "Amm2", "property": "plasma frequency and Fermi velocity", "method": {"name": "r²SCAN", "program": "The DFT code and BoltzTraP2 26.3.1", "known_error": "In our tests on 28 metals, its plasma frequencies missed the measured ones by 13% in the median and were mostly too high, most of all in the magnets Fe and FeSn, at 1.7 and 2.6 times the measured."}, "notes": ["BoltzTraP2 interpolated the bands from 369 irreducible k-points. The sums over the Fermi surface are at 300 K, without spin–orbit coupling. The plasma frequency is Drude's, unscreened. All electrons are taken to have one mean free path λ, which isn't calculated. Correlations that make electrons heavier are left out.", "These are the figures of the magnetic order that is given, and can change much with that order."], "caution": "The crystal's structure or ground state is in some doubt; see the notes after the results.", "values": {"plasma_frequency_eV": 3.23, "rms_fermi_velocity_1e5_m_per_s": 3.23, "resistivity_times_mean_free_path_1e-16_ohm_m2": 16.8, "lowest_plasma_frequency_eV": 2.44, "highest_plasma_frequency_eV": 4.22, "resistivity_times_mean_free_path_along_best_axis_1e-16_ohm_m2": 10.9, "resistivity_times_mean_free_path_along_worst_axis_1e-16_ohm_m2": 27.6, "spin_polarisation_of_current_percent": 7}, "structure": {"cell": {"a": 4.385, "b": 3.771, "c": 11.3}, "sites": [["Y", "2a", 0, 0, 0], ["Y", "2b", 0.5, 0, 0.2977], ["Cu", "2a", 0, 0, 0.7114], ["Al", "2b", 0.5, 0, 0.5834]], "relaxed_in": "r²SCAN", "starting_structure": "a calculated one from the Alexandria database"}, "ground_state": {"method": "r²SCAN", "program": "dft", "energy_above_hull_meV_per_atom": 58, "magnetic_order": "ferromagnetic", "kind_of_order_is_decided_in_this_method": false}, "notes_on_the_results": {"notes": ["The plasma frequency is 4.22 eV along b, 2.74 along a and 2.44 along c, with a root mean square of 3.23.", "The resistivity times λ is 10.9 × 10⁻¹⁶ Ω m² along b, 19.7 along a and 27.6 along c, with a harmonic mean of 16.8.", "The mean plasma frequency is 2.36 eV for the majority spin and 2.20 eV for the minority spin, which add in squares. In these sums the two spins have 0.57 and 0.32 states per eV and atom, with root-mean-square velocities of 2.95 and 3.68 × 10⁵ m/s. With one relaxation time, the current's spin polarisation is 7%, in favour of the majority spin.", "The remaining notes are on the crystal's structure and ground state.", "Another structure of this formula, one from Alexandria in space group P4/mmm, lies 22 meV per atom below the crystal.", "The magnetic order is undecided, since a rougher run with opposed spins, which are slight within the atomic spheres, ended near or below parallel spins and wasn't followed up. DFT often gives a metal weak moments that the real one lacks, so this one's may not be real."]}, "run_times": {"this_property": ["r²SCAN single point with band energies, 3 runs (4 atoms, 2,160 k-points, spin-polarised): from 50 s (bands at 136 k-points) to 62 s (bands at 320 k-points) on 16 vCPUs (Intel Xeon), summing to 2.7 min.", "BoltzTraP2, band interpolation and Boltzmann transport, 2 runs (4 atoms): 4 s (8 bands, 136 irreducible k-points) and 5 s (9 bands, 369 irreducible k-points) on 4 vCPUs (AMD EPYC).", "Together these used 44 vCPU-minutes."]}}